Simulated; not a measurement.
{"series": "RhCl2* → RhCl* + Cl*, on the clean faces of conductors", "what_changes": "the face", "about": "These values are gathered from the members' own records, and the series may have further members that aren't given here. A pair of members is compared in the methods that have both. The methods disagree on it if two put it in opposite orders, each by more than any stated margin, and it's otherwise too close to tell if one is within that margin. Signs are counted likewise. A percentage is null where the mean size is within the margin. Agreement between methods doesn't show that they're right.", "quantities": [{"quantity": "the reaction's energy, in eV", "methods_and_checks": ["Plane-wave PAW DFT. rev-vdW-DF2 made the structures and vibrations, from starts that learned potentials proposed, and r²SCAN+rVV10, optB88-vdW and RPBE are single points on those structures. optB88-vdW is close kin to rev-vdW-DF2, so their agreement shows little, and RPBE has no dispersion, so it binds large fragments too weakly. A star marks what is adsorbed. Each fragment is alone in its cell on a clean face, where a film that grows is crowded and rough. Energies are electronic, with no zero-point energy unless they say so. Against 9 binding energies of H, O and small molecules on Ru, Rh and Ir, derived from measurements, the mean absolute error was 0.33 eV (29% of the mean size) in rev-vdW-DF2, 0.49 (43%) in r²SCAN+rVV10, 0.33 (29%) in optB88-vdW and 0.29 (25%) in RPBE. In rev-vdW-DF2, all of them were too strong. RPBE's error is mostly that of NH₃ and two alkanes, which it binds too weakly or not at all. In rev-vdW-DF2, 7 differences between them of over 0.2 eV (0.61 on average) were 25% off, and 100% had the right sign. So rev-vdW-DF2 missed our pass mark (0.2 eV and 25%, with differences under 50% off and 85% right in sign). Trends between faces are barely tested. No measured case had a halogen, a precursor or a large ligand, or was on Mo or a compound. In all 26 whole reactions that were checked against tabulated enthalpies (of metal halides, carbonyls and RuO₄), all four methods put the way from the gaseous precursor to the film too far uphill, by a mean 1.6 to 1.9 eV a molecule (47% to 57% of the mean size). Their spread doesn't show this error, and how it's shared among the steps is unknown."], "members": [{"member": "MnP-type RhSi(011)", "rev-vdW-DF2": -0.42, "r²SCAN+rVV10": -0.45, "optB88-vdW": -0.46, "RPBE": -0.67}, {"member": "Rh(100)", "rev-vdW-DF2": -0.19, "r²SCAN+rVV10": -0.1, "optB88-vdW": -0.16, "RPBE": -0.45}, {"member": "Rh(111)", "rev-vdW-DF2": 0.17, "r²SCAN+rVV10": 0.16, "optB88-vdW": 0.18, "RPBE": 0.17}, {"member": "Rh(211)", "rev-vdW-DF2": -0.36, "r²SCAN+rVV10": -0.36, "optB88-vdW": -0.35, "RPBE": -0.51}, {"member": "RhAl(110)", "rev-vdW-DF2": 0.22, "r²SCAN+rVV10": 0.18, "optB88-vdW": 0.2, "RPBE": 0.19}], "agreement": {"margin": 0.05, "all methods but RPBE": {"on_each_member's_sign": {"agree": 5, "disagree": 0}, "on_each_pair's_order": {"agree": 9, "disagree": 0, "too_close_to_tell": 1}}, "all methods": {"on_each_member's_sign": {"agree": 5, "disagree": 0}, "on_each_pair's_order": {"agree": 9, "disagree": 0, "too_close_to_tell": 1}}, "r²SCAN+rVV10 against rev-vdW-DF2": {"on_each_member's_sign": {"agree": 5, "disagree": 0}, "on_each_pair's_order": {"agree": 9, "disagree": 0, "too_close_to_tell": 1}, "mean_difference": 0.002, "mean_absolute_difference_as_percent_of_the_mean_size": 12.5, "mean_absolute_difference_in_changes_between_members_as_percent_of_their_mean_size": 16.0}, "optB88-vdW against rev-vdW-DF2": {"on_each_member's_sign": {"agree": 5, "disagree": 0}, "on_each_pair's_order": {"agree": 9, "disagree": 0, "too_close_to_tell": 1}, "mean_difference": -0.002, "mean_absolute_difference_as_percent_of_the_mean_size": 8.1, "mean_absolute_difference_in_changes_between_members_as_percent_of_their_mean_size": 9.4}, "RPBE against rev-vdW-DF2": {"on_each_member's_sign": {"agree": 5, "disagree": 0}, "on_each_pair's_order": {"agree": 9, "disagree": 0, "too_close_to_tell": 1}, "mean_difference": -0.138, "mean_absolute_difference_as_percent_of_the_mean_size": 50.7, "mean_absolute_difference_in_changes_between_members_as_percent_of_their_mean_size": 40.9}}}, {"quantity": "the barrier, as the rise from the reactants to the highest of them, the top and the products, in eV", "methods_and_checks": ["Plane-wave PAW DFT. rev-vdW-DF2 made the structures and vibrations, from starts that learned potentials proposed, and r²SCAN+rVV10, optB88-vdW and RPBE are single points on those structures. optB88-vdW is close kin to rev-vdW-DF2, so their agreement shows little, and RPBE has no dispersion, so it binds large fragments too weakly. A star marks what is adsorbed. Each fragment is alone in its cell on a clean face, where a film that grows is crowded and rough. Energies are electronic, with no zero-point energy unless they say so. Against 15 barriers of small molecules on Ru, Rh, Ir and NiAl, derived from measurements (three are those of functionals that match molecular beams, one of them RPBE), the mean absolute error was 0.41 eV (46% of the mean size) in rev-vdW-DF2, 0.50 (55%) in r²SCAN+rVV10, 0.35 (39%) in optB88-vdW and 0.16 (18%) in RPBE. On average rev-vdW-DF2 put the 7 from the gas 0.56 eV (77%) too low, the 5 splittings on the surface 0.29 eV (31%) too low and the 3 recombinations 0.28 eV (22%) too high. In rev-vdW-DF2, 29 differences between them of over 0.2 eV (0.87 on average) were 58% off, and 86% had the right sign. So rev-vdW-DF2 missed our pass mark (0.2 eV and 25%, with differences under 50% off and 85% right in sign). RPBE met it. Trends between faces are barely tested. No measured case had a halogen, a precursor or a large ligand, or was on Mo or a silicide. In all 26 whole reactions that were checked against tabulated enthalpies (of metal halides, carbonyls and RuO₄), all four methods put the way from the gaseous precursor to the film too far uphill, by a mean 1.6 to 1.9 eV a molecule (47% to 57% of the mean size). Their spread doesn't show this error, and how it's shared among the steps is unknown."], "members": [{"member": "MnP-type RhSi(011)", "note": "In DFT a rough band between a minimum of the reactants and one of the products showed no saddle above both, so the top is the highest minimum on it.", "rev-vdW-DF2": 0.0, "r²SCAN+rVV10": 0.0, "optB88-vdW": 0.0, "RPBE": 0.0}, {"member": "Rh(100)", "rev-vdW-DF2": 0.2, "r²SCAN+rVV10": 0.24, "optB88-vdW": 0.2, "RPBE": 0.06}, {"member": "Rh(111)", "rev-vdW-DF2": 0.32, "r²SCAN+rVV10": 0.32, "optB88-vdW": 0.31, "RPBE": 0.29}, {"member": "Rh(211)", "rev-vdW-DF2": 0.14, "r²SCAN+rVV10": 0.13, "optB88-vdW": 0.15, "RPBE": 0.11}, {"member": "RhAl(110)", "rev-vdW-DF2": 0.35, "r²SCAN+rVV10": 0.36, "optB88-vdW": 0.33, "RPBE": 0.33}], "agreement": {"margin": 0.05, "all methods but RPBE": {"on_each_member's_sign": {"agree": 4, "disagree": 0, "too_close_to_tell": 1}, "on_each_pair's_order": {"agree": 8, "disagree": 0, "too_close_to_tell": 2}}, "all methods": {"on_each_member's_sign": {"agree": 4, "disagree": 0, "too_close_to_tell": 1}, "on_each_pair's_order": {"agree": 8, "disagree": 0, "too_close_to_tell": 2}}, "r²SCAN+rVV10 against rev-vdW-DF2": {"on_each_member's_sign": {"agree": 4, "disagree": 0, "too_close_to_tell": 1}, "on_each_pair's_order": {"agree": 9, "disagree": 0, "too_close_to_tell": 1}, "mean_difference": 0.008, "mean_absolute_difference_as_percent_of_the_mean_size": 5.9, "mean_absolute_difference_in_changes_between_members_as_percent_of_their_mean_size": 12.5}, "optB88-vdW against rev-vdW-DF2": {"on_each_member's_sign": {"agree": 4, "disagree": 0, "too_close_to_tell": 1}, "on_each_pair's_order": {"agree": 8, "disagree": 0, "too_close_to_tell": 2}, "mean_difference": -0.004, "mean_absolute_difference_as_percent_of_the_mean_size": 4.0, "mean_absolute_difference_in_changes_between_members_as_percent_of_their_mean_size": 8.0}, "RPBE against rev-vdW-DF2": {"on_each_member's_sign": {"agree": 4, "disagree": 0, "too_close_to_tell": 1}, "on_each_pair's_order": {"agree": 8, "disagree": 0, "too_close_to_tell": 2}, "mean_difference": -0.044, "mean_absolute_difference_as_percent_of_the_mean_size": 21.8, "mean_absolute_difference_in_changes_between_members_as_percent_of_their_mean_size": 33.0}}}]}